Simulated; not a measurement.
{"formula": "Ba12Sr3Mg", "space_group": "P4/mmm", "property": "relaxed structure and formation energy", "method": {"name": "r²SCAN", "program": "dft", "known_error": "On alloys and other crystals with few anions or none in our tests, it missed measured formation enthalpies by 0.05 eV per atom and volumes by 1.5% on average. Its competing phases and elements may have used any of our builds. Put on one zero, their energies agreed within 0.13 meV per atom in nine of ten, but about one magnetic run in fifty ended in another state."}, "notes": ["A learned potential took the relaxation's first steps, and DFT finished it. No distortion of lower symmetry was looked for, except any that an order of spins or orbitals brings, so the crystal may be unstable against one.", "The hull is built from a list of measured and predicted phases of these elements, in the same method. Most of those were relaxed by a learned potential and then loosely by DFT, which in a few left the potential's cell as it was.", "The states at the Fermi level are averaged over about 0.1 eV.", "A label such as Ba1 counts that element's sites, in the structure's order.", "The formation energy is relative to bcc Ba, fcc Sr (ferromagnetic in r²SCAN, unlike the real metal; the moments lower that metal by about 8 meV per Sr atom) and hcp Mg.", "Our list of phases has no other structure of this formula, so none was compared."], "caution": "Some of these results are doubtful; see the notes after them.", "structure": {"cell": {"a": 6.87, "c": 20.811}, "sites": [["Ba", "1a", 0, 0, 0], ["Ba", "1b", 0, 0, 0.5], ["Ba", "2g", 0, 0, 0.2584], ["Ba", "4i", 0, 0.5, 0.1291], ["Ba", "4i", 0, 0.5, 0.3889], ["Sr", "1c", 0.5, 0.5, 0], ["Sr", "2h", 0.5, 0.5, 0.2567], ["Mg", "1d", 0.5, 0.5, 0.5]], "relaxed_in": "r²SCAN", "before_relaxation": {"source": "a calculated one from the Alexandria database", "space_group": "P4/mmm", "cell": {"a": 6.84, "c": 19.972}, "sites": [["Ba", "1a", 0, 0, 0], ["Ba", "1b", 0, 0, 0.5], ["Ba", "2g", 0, 0, 0.2565], ["Ba", "4i", 0, 0.5, 0.128], ["Ba", "4i", 0, 0.5, 0.3868], ["Sr", "1c", 0.5, 0.5, 0], ["Sr", "2h", 0.5, 0.5, 0.254], ["Mg", "1d", 0.5, 0.5, 0.5]]}}, "values": {"formation_energy_eV_per_atom": 0.016, "energy_above_hull_meV_per_atom": 46, "cohesive_energy_eV_per_atom": 1.96, "band_gap_eV": 0.0, "states_at_fermi_level_per_eV_per_atom": 1.04, "unenhanced_sommerfeld_coefficient_mJ_per_K2_per_mol_of_atoms": 2.44, "density_g_per_cm3": 3.27, "volume_Å3_per_atom": 61.38, "magnetic_order": "ferrimagnetic", "kind_of_order_is_decided_in_this_method": true, "net_moment_μB_per_formula_unit": 0.13, "dimensions_of_bonding": 3, "is_polar": false, "nearest_neighbours_Å": {"Ba–Ba": 4.14, "Ba–Mg": 4.14, "Ba–Sr": 4.34}, "neighbours": {"Ba1": "8 Ba at 4.36 Å and 4 Sr at 4.86 Å", "Ba2": "10 Ba (8 at 4.14 and 2 at 5.03 Å) and 4 Mg at 4.86 Å", "Ba3": "9 Ba (4 at 4.36, 4 at 4.38 and 1 at 5.03 Å) and 4 Sr at 4.86 Å", "Ba4": "4 Sr (2 at 4.34 and 2 at 4.36 Å) and 8 Ba (4 at 4.36 and 4 at 4.86 Å)", "Ba5": "9 Ba at 4.14 to 4.86 Å, 2 Mg at 4.14 Å and 2 Sr at 4.40 Å", "Sr1 and Sr2": "12 Ba at 4.34 to 4.86 Å", "Mg": "8 Ba at 4.14 Å [cube]"}, "lowest_mixture_of_other_formulas": [{"formula": "Ba13Sr2", "space_group": "P-1", "share_of_atoms": 0.863, "formation_energy_eV_per_atom": -0.022, "structure_is_from": "Alexandria"}, {"formula": "SrMg2", "space_group": "P6_3/mmc", "share_of_atoms": 0.094, "formation_energy_eV_per_atom": -0.111, "structure_is_from": "the Materials Project"}, {"formula": "BaSr17", "space_group": "C2/m", "share_of_atoms": 0.044, "formation_energy_eV_per_atom": -0.006, "structure_is_by_analogy": true}], "energy_above_that_mixture_meV_per_atom": 46}, "notes_on_the_results": {"notes": ["The relaxed crystal is itself among the listed phases, one from Alexandria.", "DFT often gives a metal weak moments that the real one lacks, so this one's may not be real."]}, "run_times": {"relaxation_and_ground_state": ["The learned potential PET-MAD, first guess at the structure, which DFT may not use (16 atoms): 18 s on 4 vCPUs (AMD EPYC).", "r²SCAN single point, 13 runs (16 atoms): from 10 s (32 k-points, light settings) to 2.4 min (32 k-points, spin-polarised, light settings) on 4 vCPUs (AMD EPYC), summing to 13 min.", "r²SCAN relaxation, 4 runs (16 atoms): from 32 s (256 k-points, 2 steps) to 2.0 min (50 k-points, spin-polarised, 7 steps) on 16 vCPUs (Intel Xeon), summing to 4.1 min.", "r²SCAN single point with band energies (16 atoms, 100 k-points, bands at 40 k-points, spin-polarised): 1.7 min on 16 vCPUs (Intel Xeon).", "Together these used 2.5 vCPU-hours."]}}